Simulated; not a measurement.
{"formula": "Ba2LaAg5S6", "space_group": "C2/m", "property": "point defect", "of": {"defect": "Ag vacancy", "site": ["Ag", "4i", 0.3563, 0, 0.0358]}, "method": {"name": "DD-RSH-CAM supercell at one k-point, with the atoms held where r²SCAN left them after a search in PBEsol, and corrected for its size", "program": "VASP 6.6.1, with our DFT code for the band gap and the permittivities, and pydefect 0.10.1 for the correction"}, "notes": ["The remaining notes are on the crystal's structure and ground state.", "r²SCAN puts Cu's and Ag's filled d levels too high, so such a compound's gap is typically 0.6 to 1.1 eV too narrow, and can close."], "caution": "Some of these results are doubtful; see the notes after them.", "structure": {"cell": {"a": 14.033, "b": 4.266, "c": 11.261, "beta": 94.75}, "sites": [["Ag", "2a", 0, 0, 0], ["Ag", "4i", 0.0195, 0, 0.2533], ["Ag", "4i", 0.3563, 0, 0.0358], ["Ba", "4i", 0.251, 0, 0.709], ["La", "2d", 0, 0.5, 0.5], ["S", "4i", 0.1322, 0, 0.4477], ["S", "4i", 0.1581, 0, 0.0996], ["S", "4i", 0.414, 0, 0.2574]], "relaxed_in": "r²SCAN", "starting_structure": "a measured one from the Crystallography Open Database"}, "values": {"stable_charges": null, "transition_levels": null}, "ground_state": {"method": "r²SCAN", "program": "our DFT code", "energy_above_hull_meV_per_atom": 0, "magnetic_order": "none"}, "notes_on_the_results": {"notes": ["Charges from +1 to −1 were calculated, in a supercell of 56 atoms whose images lie 9.5 Å apart. There, at one mean-value k-point, away from Γ, VASP relaxed ten defect structures with PBEsol, and then, with r²SCAN, the best at each charge that the defect held. A relaxation stops, often at its first step in the second functional, once it is predicted to gain under 4 meV more in the first or 8 meV in the second, and that gain is counted. One that runs out of steps may have up to 50 meV left. The size correction (after Kumagai and Oba) uses a static permittivity of 13.2 to 14.9 by axis. Of three sites it is on the one that is lowest at a charge of −1, by 0.14 and 0.15 eV in PBEsol. Its other charges were started only there, and on another site its levels may differ.", "VASP then ran DD-RSH-CAM on three of the defect's structures and on the perfect cell, with the atoms held. Those are the states that were stable in r²SCAN or might become so, and the hybrid hasn't tested any other charge. The valence-band top is the perfect cell's highest level, moved by r²SCAN's step from its k-point to the true top, and the gap of 2.7 eV is DD-RSH-CAM's by our DFT code. DD-RSH-CAM's share of exact exchange falls from 100% at short range to 16% at long range, which is the inverse of the crystal's electronic permittivity, and is half way between at 0.4 Å.", "Its levels in DD-RSH-CAM aren't settled, since at a charge of +1 and 0 a carrier has a wide orbital, which in so small a cell gains up to 0.3 eV too much by exchange with itself.", "Counting from the valence-band top, the study from r²SCAN's energies, in HSE06's gap of 2.3 eV, has (0/−1) shallow, about 0.064 eV from the valence-band top by a hydrogen-like model.", "These further numbers aren't settled. By DD-RSH-CAM's own states, at +1, 0 and −1, (+1/0) lies 0.02 eV above the valence-band top, and (0/−1) lies 0.29 eV above the valence-band top. The energy of so spread a hole depends on the cell. At its one k-point, the perfect crystal's highest filled level lies 0.10 eV below the valence-band top, and the hole gains up to 0.26 eV by exchange with itself."], "on_the_method": {"known_error": "This sort of defect wasn't checked systematically, but donors' levels deeper than 0.1 eV were 0.4 eV from measured ones on average, and anion vacancies' 0.2 eV."}}, "run_times": {"this_property": ["Our DFT code, r²SCAN DFPT permittivity and Born charges with their ground state (14 atoms, 60 k-points, further k-points of its own for the field's response): 61 s on 16 vCPUs (AMD EPYC).", "Our DFT code, RPA@r²SCAN dielectric matrix at one q-point with its ground state (14 atoms, 3 k-points, 1,401 empty bands, 150 eV screening cutoff): 37 s on 16 vCPUs (AMD EPYC).", "Our DFT code, DD-RSH-CAM single point (14 atoms, 36 k-points): 2.0 min on 16 vCPUs (AMD EPYC).", "Our DFT code, DD-RSH-CAM's screened stand-in single point with band energies (14 atoms, 36 k-points, bands at 2 k-points): 3.7 min on 16 vCPUs (AMD EPYC).", "Our DFT code, r²SCAN single point (14 atoms, 36 k-points): 9 s on 4 vCPUs (AMD EPYC 9R45).", "Our DFT code, HSE06 single point with band energies (14 atoms, 36 k-points, bands at 2 k-points): 2.4 min on 16 vCPUs (AMD EPYC).", "Our DFT code, r²SCAN single point with band energies (14 atoms, 60 k-points, bands at 4 k-points): 10 s on 4 vCPUs (AMD EPYC).", "Our DFT code, r²SCAN DFPT Γ-point phonons, permittivity and Born charges with their ground state (14 atoms, 60 k-points, further k-points of its own for the field's response): 69 s on 16 vCPUs (AMD EPYC).", "pydefect, finite-size charge corrections, 13 runs: 2 to 3 s each on 4 vCPUs (AMD EPYC), summing to 28 s.", "Its runs, timed or not, include those on the perfect crystal, and the semilocal search for the defect's structures."]}}